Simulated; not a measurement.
{"formula": "La3MgFe8", "space_group": "R3m", "property": "relaxed structure and formation energy", "method": {"name": "r²SCAN", "program": "dft", "known_error": "On magnetic metals in our tests, it missed measured formation enthalpies by 0.08 eV per atom and volumes by 2% on average. Its competing phases and elements may have used any of our builds. Put on one zero, their energies agreed within 0.13 meV per atom in nine of ten, but about one magnetic run in fifty ended in another state."}, "notes": ["A learned potential took the relaxation's first steps, and DFT finished it. No distortion of lower symmetry was looked for, except any that an order of spins or orbitals brings, so the crystal may be unstable against one.", "The hull is built from a list of measured and predicted phases of these elements, in the same method. Most of those were relaxed by a learned potential and then loosely by DFT, which in a few left the potential's cell as it was.", "In our tests the cohesive energies of 22 transition metals missed by 0.4 eV per atom on average, and a compound carries its elements' errors in proportion.", "The states at the Fermi level are averaged over about 0.1 eV.", "A label such as La1 counts that element's sites, in the structure's order.", "Our list of phases has no other structure of this formula, so none was compared.", "r²SCAN puts the magnetic metals Cr, Fe and Co too low in energy beside many of their compounds, so one that has been made can seem unstable, most of all where that element is among its competing phases. In our tests, the formation energies of CoSb, Co₂P, Zr₂Co, HfCo₂, FeGe, FeSi and Cr₃Si lay about 0.1 to 0.2 eV per atom above measured ones, but those of Pt's alloys with Cr or Fe (CrPt₃, FePt, FePt₃ and Fe₃Pt) lay about as far below.", "r²SCAN can give a metal moments that are too large, or that the real one lacks, and can choose the wrong order."], "structure": {"cell": {"a": 5.247, "c": 25.749}, "sites": [["La", "3a", 0, 0, 0], ["La", "3a", 0, 0, 0.1279], ["La", "3a", 0, 0, 0.5064], ["Mg", "3a", 0, 0, 0.6297], ["Fe", "3a", 0, 0, 0.316], ["Fe", "3a", 0, 0, 0.8158], ["Fe", "9b", 0.1686, 0.8314, 0.397], ["Fe", "9b", 0.1675, 0.8325, 0.9023]], "relaxed_in": "r²SCAN", "before_relaxation": {"source": "a guess, made by putting other elements into a known structure and scaling its cell", "space_group": "R3m", "cell": {"a": 5.192, "c": 25.438}, "sites": [["La", "3a", 0, 0, 0], ["La", "3a", 0, 0, 0.1266], ["La", "3a", 0, 0, 0.5045], ["Mg", "3a", 0, 0, 0.6277], ["Fe", "3a", 0, 0, 0.3145], ["Fe", "3a", 0, 0, 0.8145], ["Fe", "9b", 0.1669, 0.8331, 0.3979], ["Fe", "9b", 0.1668, 0.8332, 0.898]]}}, "values": {"formation_energy_eV_per_atom": 0.204, "energy_above_hull_meV_per_atom": 229, "cohesive_energy_eV_per_atom": 4.03, "band_gap_eV": 0.0, "states_at_fermi_level_per_eV_per_atom": 0.75, "unenhanced_sommerfeld_coefficient_mJ_per_K2_per_mol_of_atoms": 1.78, "density_g_per_cm3": 7.2, "volume_Å3_per_atom": 17.06, "magnetic_order": "ferromagnetic", "kind_of_order_is_decided_in_this_method": true, "net_moment_μB_per_formula_unit": 17.13, "dimensions_of_bonding": 3, "is_polar": true, "nearest_neighbours_Å": {"Fe–Fe": 2.56, "La–Fe": 2.94, "Mg–Fe": 2.99}, "neighbours": {"La1": "12 Fe (3 at 2.94, 3 at 3.06 and 6 at 3.09 Å), 3 Mg at 3.18 Å and 1 La at 3.29 Å", "La2": "12 Fe (3 at 3.08, 6 at 3.10 and 3 at 3.16 Å) and 4 La (3 at 3.25 and 1 at 3.29 Å)", "La3": "12 Fe (6 at 3.08, 3 at 3.09 and 3 at 3.21 Å), 1 Mg at 3.18 Å and 3 La at 3.25 Å", "Mg": "12 Fe (3 at 2.99, 6 at 3.06 and 3 at 3.07 Å) and 4 La at 3.18 Å", "Fe1": "6 Fe (3 at 2.56 and 3 at 2.59 Å), 3 La at 3.06 Å and 3 Mg at 3.07 Å [icosahedron]", "Fe2": "6 Fe (3 at 2.66 and 3 at 2.70 Å) and 6 La (3 at 3.08 and 3 at 3.09 Å) [icosahedron]", "Fe3": "6 Fe (3 at 2.59, 2 at 2.65 and 1 at 2.66 Å), 1 Mg at 2.99 Å and 5 La (2 at 3.09, 2 at 3.10 and 1 at 3.21 Å) [icosahedron]", "Fe4": "6 Fe at 2.56 to 2.70 Å, 4 La (1 at 2.94, 2 at 3.08 and 1 at 3.16 Å) and 2 Mg at 3.06 Å [icosahedron]"}, "lowest_mixture_of_other_formulas": [{"formula": "Fe", "share_of_atoms": 0.667}, {"formula": "La4Mg", "space_group": "I4/mmm", "share_of_atoms": 0.278, "formation_energy_eV_per_atom": -0.065, "structure_is_from": "the Materials Project"}, {"formula": "LaMg", "space_group": "Pm-3m", "share_of_atoms": 0.056, "formation_energy_eV_per_atom": -0.125, "structure_is_from": "the Materials Project"}], "energy_above_that_mixture_meV_per_atom": 229}, "notes_on_the_results": {"notes": ["The formation energy is relative to double hcp La, hcp Mg and ferromagnetic bcc Fe."]}, "run_times": {"relaxation_and_ground_state": ["The learned potential PET-OMat, first guess at the structure, which DFT may not use (12 atoms): 11 s on 4 vCPUs (AMD EPYC).", "r²SCAN single point, 2 runs (12 atoms, spin-polarised): 31 s (49 k-points) and 76 s (196 k-points, light settings) on 4 vCPUs (AMD EPYC).", "r²SCAN single point (24 atoms, 98 k-points, spin-polarised, light settings): 40 s on 16 vCPUs (AMD EPYC).", "r²SCAN relaxation, 7 runs (spin-polarised): from 23 s to 2.4 min (both of those: 12 atoms, 196 k-points, 6 steps) on 16 vCPUs, summing to 5.6 min.", "r²SCAN single point, 11 runs (12 atoms): from 15 s (49 k-points, spin-polarised) to 49 s (196 k-points, spin-polarised, light settings) on 4 vCPUs (AMD EPYC), summing to 6.1 min.", "r²SCAN single point, 14 runs (spin-polarised): from 13 s (24 atoms, 98 k-points, light settings) to 58 s (12 atoms, 196 k-points, light settings) on 16 vCPUs, summing to 6.6 min.", "r²SCAN single point with band energies (12 atoms, 512 k-points, bands at 150 k-points, spin-polarised): 46 s on 16 vCPUs (AMD EPYC).", "Together these used 4.2 vCPU-hours."]}}